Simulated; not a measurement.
{"formula": "C4H6ClCuN10", "space_group": "P2/c", "property": "surface energy and band edges", "of": {"face": "(0 1 0)", "termination": "Cl, with half a plane of H at 0.42 Å and 2 C at 1.02 Å beneath it as cut"}, "method": {"name": "r²SCAN+rVV10 on a slab, with HSE06 for the band edges that are marked so", "program": "dft", "known_error": "In our tests on ten faces, ionisation energies were on average 0.4 eV off in HSE06 and 0.8 in r²SCAN, and up to 1.1 and 1.7 too low (MgO), and seven faces' affinities 0.3 and 0.4 eV off on average, and up to 0.9 and 1.2; the surface energy is untested."}, "notes": ["Layers, chains or molecules can stay where the learned potential left them, with forces under the limit, so the outer atoms' moves are unsure.", "The cut isn't flat, but goes round some atoms.", "The cut breaks no bond between nearest neighbours.", "The slab is bare and stoichiometric. A learned potential (PET-OMat) chose its cut and starting positions, from which r²SCAN+rVV10 relaxed it, with its middle held. A reconstruction may have been missed.", "The remaining notes are on the crystal's structure and ground state.", "r²SCAN+rVV10 puts Cu's and Ag's filled d levels too high, so such a compound's gap is typically 0.6 to 1.1 eV too narrow, and can close."], "structure": {"cell": {"a": 8.542, "b": 6.125, "c": 9.855, "beta": 107.14}, "sites": [["Cu", "2e", 0, 0.2097, 0.25], ["C", "4g", 0.1748, 0.0786, 0.9652], ["C", "4g", 0.3228, 0.4006, 0.0996], ["N", "4g", 0.0538, 0.0735, 0.0281], ["N", "4g", 0.189, 0.0409, 0.3561], ["N", "4g", 0.2987, 0.2221, 0.9991], ["N", "4g", 0.3225, 0.0341, 0.825], ["N", "4g", 0.3883, 0.1927, 0.9106], ["H", "4g", 0.2132, 0.4974, 0.5712], ["H", "4g", 0.3411, 0.3338, 0.2055], ["H", "4g", 0.4288, 0.494, 0.094], ["Cl", "2e", 0, 0.5667, 0.25]], "relaxed_in": "r²SCAN+rVV10", "starting_structure": "a measured one from the Crystallography Open Database", "slab": {"atoms": 132, "thickness_A": 18.4, "surface_cell": {"a": 8.54, "b": 9.86, "gamma": 107.1}}}, "values": {"surface_energy_J_per_m2": 0.19, "ionisation_energy_eV": 5.83, "electron_affinity_eV": 5.38, "ionisation_energy_hse06_eV": 6.73, "electron_affinity_hse06_eV": 5.33, "gap_at_face_eV": 0.45, "tensile_surface_stress_averaged_over_directions_N_per_m": 0.0, "outer_atoms_move_out_from_slab_middle_A": {"Cl": 0.01}}, "ground_state": {"method": "r²SCAN+rVV10", "program": "dft", "energy_above_hull_meV_per_atom": 385, "magnetic_order": "none"}, "run_times": {"this_property": ["The learned potential PET-OMat, first guess at the structure, which DFT may not use (44 atoms): 18 s on 4 vCPUs (AMD EPYC).", "The learned potential PET-OMat, screening and relaxations of candidate slabs, 4 runs: from 4.7 min (at most 128 atoms, 1 face) to 16 min (at most 200 atoms, 8 faces) on 16 vCPUs, summing to 35 min.", "r²SCAN+rVV10 relaxation in a fixed cell, 6 runs (cell with vacuum): from 43 s (88 atoms, 9 k-points, 8 steps) to 5.5 min (132 atoms, 12 k-points, 13 steps) on 16 vCPUs (AMD EPYC), summing to 14 min.", "r²SCAN+rVV10 single point, 12 runs: from 10 s (88 atoms, 6 k-points, cell with vacuum) to 83 s (132 atoms, 20 k-points, cell with vacuum) on 16 vCPUs (AMD EPYC), summing to 6.6 min.", "r²SCAN+rVV10 single point with band energies, 5 runs: from 7 s (44 atoms, 50 k-points, bands at 1 k-point) to 2.6 min (132 atoms, 20 k-points, bands at 20 k-points, cell with vacuum) on 16 vCPUs (AMD EPYC), summing to 4.8 min.", "HSE06 single point with band energies (44 atoms, 36 k-points, bands at 1 k-point): 27 s on 32 vCPUs (AMD EPYC).", "HSE06 single point, 2 runs (88 atoms, cell with vacuum): 83 s (4 k-points) and 1.8 min (6 k-points) on 16 vCPUs (AMD EPYC).", "Together these used 17 vCPU-hours.", "These runs were for 3 cuts of its faces together."]}}